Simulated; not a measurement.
{"formula": "CdZnTe2", "space_group": "P-4m2", "property": "core-level binding energy in X-ray photoemission", "of": {"line": "Zn 2p3/2"}, "method": {"name": "HSE06 without the valence electrons' spin–orbit coupling, with a core electron taken out of one atom in a supercell of 32 atoms, and the valence electrons relaxed (ΔSCF)", "program": "dft", "known_error": "In our tests without moments, this calculation in HSE06 put 15 measured lines of elements past Ti too low by 0.4 to 2.8 eV, so only differences between one element's crystals should be set against measurements."}, "notes": ["The hole leaves the supercell charged. The DFT code adds 0.27 eV for its periodic images, with the electrons' permittivity of 7.7 that it gives in r²SCAN.", "Counted from the valence band's top, an energy tells as much of that top as of the atom's charge, and a spectrum that is counted from the Fermi level would lie higher.", "If the valence band's top is mainly of the p states of Te, spin–orbit coupling would raise it, and the energy with it, by tenths of an eV.", "The energies are the calculation's own, with no measured line to set their scale. In the supercell, the DFT code's search for a lower state of the electrons was off. Satellites, vibrations and surfaces are left out.", "The remaining notes are on the crystal's structure and ground state.", "The gap in r²SCAN+rVV10 is typically 20 to 30% too narrow, by our tests.", "With spin–orbit coupling a gap in r²SCAN+rVV10 is usually too narrow, so it needn't be nearer the real one than the gap without."], "values": {"binding_energy_from_the_valence_band_top_eV": 1018.71, "counted_from": "the valence band's top"}, "structure": {"cell": {"a": 4.436, "c": 6.346}, "sites": [["Cd", "1a", 0, 0, 0], ["Zn", "1c", 0.5, 0.5, 0.5], ["Te", "2g", 0, 0.5, 0.2705]], "relaxed_in": "r²SCAN+rVV10", "starting_structure": "an ordered model of a disordered alloy, made by putting other elements into a structure from the Materials Project or the Crystallography Open Database and relaxing it with the learned potential PET-OMat"}, "ground_state": {"method": "r²SCAN+rVV10", "program": "dft", "energy_above_hull_meV_per_atom": 12, "magnetic_order": "none"}, "notes_on_the_results": {"notes": ["The same calculation in plain r²SCAN gives 1024.24 eV. Part of that difference is the core's own, and alike in all of the element's crystals.", "The remaining notes are on the crystal's structure and ground state.", "Another structure of this formula, one from the Materials Project in space group I-42d, lies 8 meV per atom below the crystal."]}, "run_times": {"this_property": ["HSE06 single point (4 atoms, 64 k-points): 12 s on 16 vCPUs (AMD EPYC).", "r²SCAN DFPT permittivity and Born charges with their ground state (4 atoms, 150 k-points, 486-point k-mesh for the density and further k-points of its own for the field's response): 43 s on 4 vCPUs (AMD EPYC).", "pydefect, image-charge correction: 2 s on 4 vCPUs (AMD EPYC).", "HSE06 ΔSCF core-level binding energy from a ground state and a spin-polarised core-hole run (32 atoms, 2×2×2 k-mesh): 8.4 min on 32 vCPUs (AMD EPYC).", "r²SCAN+rVV10 single point (4 atoms, 64 k-points): 5 s on 4 vCPUs (AMD EPYC).", "r²SCAN single point (4 atoms, 64 k-points): 7 s on 4 vCPUs (AMD EPYC).", "r²SCAN ΔSCF core-level binding energy from a ground state and a spin-polarised core-hole run (32 atoms, 2×2×2 k-mesh): 26 s on 16 vCPUs (AMD EPYC).", "Together these used 4.7 vCPU-hours."]}}